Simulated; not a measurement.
{"formula": "Zn2GeO4", "space_group": "P4_122", "property": "band gap under pressure", "method": {"name": "r²SCAN, from cells of slightly less and more volume with the shape and atoms relaxed, at 0 K", "program": "dft", "known_error": "In our tests of r²SCAN on nine mostly stiff crystals without moments, the gap's dE/d ln V was on average 1.0 eV from the measured one and its dE/dP 7 meV per GPa, though a soft crystal's error per GPa can be many times that."}, "notes": ["The remaining notes are on the crystal's structure and ground state.", "The gap of an oxide of Zn, Cd, In or tetravalent Sn in r²SCAN is often half the real one."], "structure": {"cell": {"a": 5.935, "c": 8.256}, "sites": [["Zn", "4a", 0, 0.2427, 0], ["Zn", "4c", 0.2513, 0.2513, 0.375], ["Ge", "4b", 0.5, 0.2476, 0], ["O", "8d", 0.0326, 0.271, 0.7466], ["O", "8d", 0.2707, 0.4816, 0.9805]], "relaxed_in": "r²SCAN", "starting_structure": "a calculated one from the Open Quantum Materials Database"}, "values": {"gap_slope_with_pressure_meV_per_GPa": 34.4, "gap_slope_with_log_volume_eV": -6.44, "least_direct_gap_slope_with_log_volume_eV": -6.27, "hydrostatic_bulk_modulus_GPa": 187}, "measured": ["Measured on Zn2GeO4 (R-3): bulk modulus 117.8 GPa (powder, 295 K, synchrotron X-ray diffraction in a diamond anvil cell)."], "ground_state": {"method": "r²SCAN", "program": "dft", "energy_above_hull_meV_per_atom": 0, "band_gap_eV": 2.43, "magnetic_order": "none"}, "notes_on_the_results": {"notes": ["With 2% less and more volume (steps of 0.02 in ln V), and the shape and atoms relaxed, the pressure changes by +3.91 and −3.58 GPa, which is a bulk modulus of 187 GPa. Each 1% of volume changes a by 0.30% and c by 0.40%.", "The r²SCAN gap changes by +130 meV when squeezed and by −128 meV when stretched, so dE/d ln V is −6.44 eV and dE/dP is 34.4 meV per GPa.", "The least direct gap changes by +126 meV when squeezed and by −125 meV when stretched, so its dE/d ln V is −6.27 eV and its dE/dP is 33.5 meV per GPa."]}, "run_times": {"this_property": ["r²SCAN relaxation in a fixed cell, 5 runs (28 atoms, 150 k-points): from 15 s (1 step) to 46 s (4 steps) on 16 vCPUs (AMD EPYC), summing to 2.5 min.", "r²SCAN single point with band energies, 3 runs (28 atoms, 36 k-points, bands at 16 k-points): 23 s each on 4 vCPUs (AMD EPYC), summing to 69 s.", "Together these used 44 vCPU-minutes."]}}